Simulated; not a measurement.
{"formula": "MnO2", "space_group": "Pbcn", "property": "band gap", "method": {"name": "HSE06, without phonons or spin–orbit coupling", "program": "dft", "known_error": "In our tests on 44 magnetic insulators of 3d metals, HSE06 missed the measured gap, mostly an edge of absorption, by 0.7 eV on average, and was usually too wide."}, "notes": ["HSE06's band edges were sought on its k-mesh, at points where the ground state's bands lie at or near their edges, and where its own levels pointed to a narrower gap. So a place that symmetry doesn't fix is usually taken from those bands, and is only rough.", "Coordinates of k are in the reciprocal axes of the conventional cell.", "The remaining notes are on the crystal's structure and ground state.", "r²SCAN+U can choose the wrong magnetic order, or give one to a crystal that really has none."], "caution": "The crystal's structure or ground state is in some doubt; see the notes after the results.", "structure": {"cell": {"a": 4.285, "b": 5.309, "c": 4.81}, "sites": [["Mn", "4c", 0, 0.1419, 0.25], ["O", "8d", 0.2336, 0.114, 0.5791]], "relaxed_in": "r²SCAN+U (U = 1.7 eV on Mn)", "starting_structure": "a calculated one from the Open Quantum Materials Database"}, "values": {"band_gap_eV": 2.31, "gap_type": "indirect", "valence_top_at": "zone-boundary point k = (0.5, 0.5, 0)", "conduction_bottom_at": "near k = (0.04, 0, 0.19)", "least_direct_gap_eV": 2.5, "least_direct_gap_at": "zone-boundary point k = (0.5, 0.5, 0)", "sizes_of_the_largest_moments_within_atomic_spheres_μB": {"Mn": 2.55}}, "measured": ["Measured on MnO2 (phase not stated): band gap 0.25 eV.", "Measured on MnO2 (P42/mnm): band gap 0.26 eV (powder).", "Measured on MnO2 (β): band gap 0.26 eV (thermal gap from intrinsic conduction, intrinsic conductivity vs temperature).", "Measured on MnO2 (β, P42/mnm): band gap 0.26 eV.", "Measured on MnO2 (P42/mnm): ordered moment 2.34 μB (for Mn).", "Measured on MnO2 (rutile, P42/mnm): ordered moment 2.34 μB (for Mn, neutron scattering)."], "ground_state": {"method": "r²SCAN+U", "program": "dft", "energy_above_hull_meV_per_atom": 18, "band_gap_eV": 1.21, "magnetic_order": "antiferromagnetic"}, "notes_on_the_results": {"notes": ["The remaining notes are on the crystal's structure and ground state.", "The crystal lies 18 meV per atom above another structure of this formula, a measured one (COD 1514234) in space group P4_2/mnm."]}, "run_times": {"this_property": ["HSE06 single point with band energies (12 atoms, 64 k-points, bands at 5 k-points, spin-polarised): 27 s on 16 vCPUs (AMD EPYC)."]}}